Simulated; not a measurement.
{"formula": "CuInS2", "space_group": "P-4m2", "property": "core-level shift in X-ray photoemission", "of": {"line": "Cu 2p", "reference": "copper, in space group 225"}, "method": {"name": "r²SCAN without spin–orbit coupling, with a core electron taken out of one atom in a supercell of 32 atoms, and the valence electrons relaxed (ΔSCF). Our own script subtracts the reference crystal's result", "program": "VASP 6.6.1, with our DFT code and pydefect 0.10.1 for a charged supercell's images", "known_error": "In our tests on 31 lines of mostly covalent crystals with a gap and no oxygen or halogen, it missed the measured shifts by 0.3 eV on average, usually too high, and by about 0.9 in diamond, AlN and ZnS, while in ionic oxides most shifts were about 1 eV too high."}, "notes": ["The hole leaves the supercell charged. The screening part includes a correction of +0.26 eV for its periodic images, with the electrons' permittivity of 8.8 to 9.6 that our DFT code gives in r²SCAN.", "Counted from the valence band's top, as the known error's measurements of such crystals are too, a shift tells as much of that top as of the atom's charge. Counted from the Fermi level, as most spectra are, the line would lie higher by up to that top's real distance from the conduction band. The top is r²SCAN's, whose error differs between kinds of state, so a small shift between two crystals with unlike tops may be the functional's.", "A positive shift is a higher binding energy than the reference's. The initial-state part is from the level's depth in the ground state, and the screening part is positive where the hole is screened less well than in the reference. Satellites, vibrations and surfaces are left out.", "The level's depth is from the crystal's own cell, and the screening part from two runs of the supercell with the same settings, with the hole and without. There the hole's atom is a species of its own, and the others may have softer PAW files.", "The reference was calculated at its measured structure.", "The remaining notes are on the crystal's structure and ground state.", "r²SCAN puts Cu's and Ag's filled d levels too high, so such a compound's gap is typically 0.6 to 1.1 eV too narrow, and can close."], "structure": {"cell": {"a": 3.932, "c": 5.49}, "sites": [["Cu", "1a", 0, 0, 0], ["In", "1c", 0.5, 0.5, 0.5], ["S", "2g", 0, 0.5, 0.2222]], "relaxed_in": "r²SCAN", "starting_structure": "a calculated one from the Open Quantum Materials Database"}, "values": {"binding_energy_from_the_valence_band_top_eV": 932.19, "binding_energy_shift_eV": -0.51, "initial_state_part_eV": -1.49, "screening_part_eV": 0.98, "counted_from": "the valence band's top", "reference_counted_from": "the Fermi level"}, "ground_state": {"method": "r²SCAN", "program": "our DFT code", "energy_above_hull_meV_per_atom": 0, "magnetic_order": "none"}, "run_times": {"this_property": ["Our DFT code, r²SCAN DFPT permittivity and Born charges with their ground state (4 atoms, 392 k-points, 4,046-point k-mesh for the density and further k-points of its own for the field's response): 40 s on 4 vCPUs (AMD EPYC).", "pydefect, image-charge correction: 2 s on 4 vCPUs (AMD EPYC).", "Its runs, timed or not, include those on its reference."]}}